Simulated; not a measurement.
{"kind": "the pinning of a ferroelectric domain wall by a point defect", "material": "Hf₀.₅Zr₀.₅O₂ (ordered, in planes that alternate along c)", "phase": "the polar orthorhombic phase (Pca2₁), with its long axis a, its polar and spacer layers of oxygen stacked along b, and its polar axis c. Its non-polar parent is taken as the cubic fluorite", "condition": "on its own relaxed lattice", "wall": "180° wall on (010), with the tetragonal pattern kept and the polar layers in register", "domains": "B is A under the operation (−a,b,−c) about a cation's site of the cubic fluorite. The tetragonal pattern is the oxygen columns' alternating shift along a.", "route": "As the wall moves, each oxygen stays within its own tetrahedron of cations.", "defect": "Ti in place of Hf, neutral", "site": "at (0, 0, 0) of the non-polar parent's cell", "method": "Plane-wave PAW DFT at 0 K, with no applied field and no zero-point energy, in our DFT code, whose builds are named with the runs below. The main method is r²SCAN+rVV10, on whose forces the structures were relaxed. The periodic cell has 216 sites and two walls, and is 45 Å long. Its vectors are held at the clean cell's, midway through a step. The defect repeats every 7.3 Å along the wall, one to 53 Å², and every energy is for that area. One wall was put at 4 places, 5.0 Å apart. At each, the defect began on its own site, wherever the switching had carried that, and its diffusion wasn't searched. Deep in a domain the defect lies 13.9 Å or more from either wall. Each time DFT relaxed it, the learned potential PET-MAD then relaxed 11 shaken copies, and DFT tried the lowest other forms that it found, and those from the wall's other places, if any. PET-MAD also relaxed up to 8 starts each time with one nearby oxygen moved by about 1 Å. DFT tried up to three low forms from those, and any like forms from the other places, short of a hop, which lowered none of the structures. A wall's stated distance leaves out any slide or lean of under a fifth of a step. At its lowest place, the host's moves and any empty site count from a clean cell whose wall lies only about there, which can shift them by 0.1 Å or more. A climbing elastic band joins each place to the next. It began on the clean wall's path, and on another too where PET-MAD found a lower one from other orders of the moving rows. The values in r²SCAN, PBEsol, LDA and HSE06 are single points on the main method's structures, stretched to each one's own lattice, which tend to agree better than separate relaxations would. At this wall the LDA can favour the form halfway through a step, where it usually has no point. So its barriers, which count from a band's ends, can lie far under its highest climbs, as they did by 21 to 69% in three alloys that are rich in Zr. VASP 6.6.1 repeated the main method's points, with its own PAW potentials at 600 eV. Our DFT code's energies are on a shifted 2×2×1 k-mesh, at a cutoff of 540 eV (510 in HSE06). Its search for lower electronic states was on for each of those points, which were closed shells, without spin.", "numerical_checks": "For 55 cases in AlN, GaN and ZnO, a cell of 1.5 or 2 times the area, with longer columns, changed 54 bindings by 0.012 eV on average (7% of their mean size, and 0.15 eV at most, though some under 0.04 eV rose by half or more), and one by 0.22 eV, or 46% (GaN's N vacancy with a charge of +3, which took another form in the wider cell). But the barrier through the defect, less the clean wall's, fell in 46 of the 47 that have one, on average by about 100% of its mean size, and in nine enough to change its sign. For three defects in PbTiO₃, at 2.25 times the area, those two changes were 27% and 87%. For six at HfO₂'s Pbca wall, at twice the area, they were 7% and 104%, and for a charged vacancy the second changed sign. At another of HfO₂'s (010) walls three bindings fell by 8 to 38%, most for a charged vacancy that had held the wall partway through a step. So barriers, and such bindings, hold only for the cell that is named. Other walls of fluorites, and the niobates, hadn't been compared so. In 16 cases VASP's bindings on the same structures differed by 4% on average. Three times as many shaken copies changed none of 15 defects in AlN, HfO₂ and PbTiO₃ by over 1 meV, but shakes can miss a lower form altogether. Only fluorites can have had such starts, and the method says if they did. ", "series": ["The 180° wall on (010), with the tetragonal pattern kept and the polar layers in register, moving so that each oxygen stays within its own tetrahedron of cations, in Hf₀.₅Zr₀.₅O₂ (ordered, in planes that alternate along c), on its own relaxed lattice, with a defect at (0, 0, 0) of the non-polar parent's cell, in a supercell of 216 sites, changing the defect", "The 180° wall on (010), with the tetragonal pattern kept and the polar layers in register, moving so that each oxygen stays within its own tetrahedron of cations, with Ti in place of a cation, neutral, at (0, 0, 0) of the non-polar parent's cell, in a supercell of 216 sites, changing the crystal"], "lab_check": "No measured wall energy, barrier or binding energy was found for HfO₂ or ZrO₂, so these values are unchecked. Of the first twelve 180° walls calculated in Hf₀.₅Zr₀.₅O₂, the main method's lowest is the one that is locally Pbca, which is the one that has been imaged (PMC8814215). That is a weak test, since earlier calculations agree. A preprint's line scans find more La at two of HfO₂'s walls than in the domains (arXiv:2603.15041), and our mark, set beforehand, was that La paired with a vacancy binds by over 0.05 eV at more than half of the walls. It does so at four of the six that were calculated, one of them by only 0.07 eV, and the other two give no binding, since the vacancy hops. That too is weak, as it tests only a sign, and our rule for telling a hop was settled after those runs.", "frame": "The wall lies in the xy plane, with the domain A above it and B below, and a step moves it upwards, so that B grows. From the non-polar parent, A's cations are shifted against its anions towards +x, and B's towards −x, and at a 90° wall both towards +z as well. A row is a line of atoms along x.", "meanings": "The binding energy is how far the lowest of the wall's places lies below the defect deep in the domain that it prefers. It's about zero or negative for a defect that repels the wall. The highest climb is the largest rise from any place to a later one as the wall passes, where steps beyond those calculated are taken to have the clean barrier.", "binding_energy_eV": {"r²SCAN+rVV10": 0.212, "r²SCAN": 0.246, "PBEsol": 0.19, "LDA": 0.142, "HSE06": 0.291, "r²SCAN+rVV10 in VASP": 0.198}, "energy_deep_in_B_less_that_deep_in_A_eV": {"r²SCAN+rVV10": 0.0, "r²SCAN": -0.001, "PBEsol": 0.0, "LDA": 0.001, "HSE06": -0.002, "r²SCAN+rVV10 in VASP": 0.001}, "clean_wall's_barrier_eV": {"r²SCAN+rVV10": 0.141, "r²SCAN": 0.158, "PBEsol": 0.127, "LDA": 0.08, "HSE06": 0.145, "r²SCAN+rVV10 in VASP": 0.156}, "barrier_of_the_step_through_the_defect_upwards_and_downwards_eV": {"r²SCAN+rVV10": [0.093, 0.168], "r²SCAN": [0.076, 0.193], "PBEsol": [0.097, 0.16], "LDA": [0.099, 0.101], "HSE06": [0.065, 0.223], "r²SCAN+rVV10 in VASP": [0.112, 0.175]}, "highest_climb_to_pass_the_defect_upwards_and_downwards_eV": {"r²SCAN+rVV10": [0.353, 0.353], "r²SCAN": [0.404, 0.405], "PBEsol": [0.317, 0.317], "LDA": [0.223, 0.221], "HSE06": [0.436, 0.438], "r²SCAN+rVV10 in VASP": [0.355, 0.354]}, "agreement": "The methods agree on the sign of the defect's binding energy to the wall, and span 51% of the largest value. The methods disagree on the sign of the barrier of the step through the defect, as the mean of its two directions, less the clean wall's, and span 187% of the largest value. The methods agree on the sign of the highest climb to pass the defect, in the harder direction, less the clean wall's barrier, and span 51% of the largest value.", "as_the_wall_passes": {"states": ["defect deep in A", "wall 8.9 Å below the defect", "top of band 1", "wall 3.8 Å below the defect", "top of band 2", "wall 1.3 Å above the defect", "top of band 3", "wall 6.2 Å above the defect", "defect deep in B"], "energies_eV": {"r²SCAN+rVV10": [0.0, -0.013, 0.082, -0.137, -0.045, -0.212, 0.029, -0.021, 0.0], "r²SCAN": [0.0, -0.012, 0.096, -0.13, -0.055, -0.247, 0.016, -0.03, -0.001], "PBEsol": [0.0, -0.012, 0.077, -0.127, -0.03, -0.19, 0.042, -0.013, 0.0], "LDA": [0.0, -0.013, 0.036, -0.14, -0.041, -0.142, 0.045, -0.001, 0.001], "HSE06": [0.0, -0.012, 0.087, -0.134, -0.069, -0.293, -0.011, -0.035, -0.002], "r²SCAN+rVV10 in VASP": [0.0, -0.013, 0.097, -0.135, -0.023, -0.198, 0.048, -0.02, 0.001]}}, "in_r²SCAN+rVV10": {"clean_wall_energy_mJ_per_m2": 368, "single_domain": {"lattice_Å": {"a": 5.251, "b": 5.039, "c": 5.063}, "change_of_polarisation_as_the_wall_passes_by_Berry_phases_µC_per_cm2": 107.8}, "deep_in_A": {"Ti in place of Hf": {"distances_to_the_nearest_counter_ions_Å": [1.87, 2.01, 2.04, 2.04, 2.05, 2.21, 2.33, 3.32], "Bader_charge": 2.36}, "furthest_move_of_a_host_atom": "O, by 0.15 Å"}, "deep_in_B": {"Ti in place of Hf": {"distances_to_the_nearest_counter_ions_Å": [1.87, 2.01, 2.04, 2.04, 2.05, 2.22, 2.33, 3.32], "Bader_charge": 2.36}, "furthest_move_of_a_host_atom": "O, by 0.15 Å"}, "at_the_lowest_of_the_wall's_places": {"Ti in place of Hf": {"distances_to_the_nearest_counter_ions_Å": [1.88, 1.92, 1.92, 1.98, 2.12, 2.16, 2.92, 3.13], "Bader_charge": 2.36}, "furthest_move_of_a_host_atom": "O, by 0.35 Å"}}, "from_the_last_filled_level_to_the_first_empty_one_on_the_k-mesh_deep_in_A_deep_in_B_and_at_the_lowest_place_eV": {"r²SCAN+rVV10": [3.34, 3.32, 3.83], "HSE06": [4.6, 4.58, 5.09], "with_the_walls_and_no_defect": {"r²SCAN+rVV10": 4.5, "HSE06": 5.62}}, "structure_in_r²SCAN+rVV10": {"about": "The atoms within 3.9 Å of the defect at the lowest of the wall's places, in Å from it.", "atoms": ["Ti 0.000 0.000 0.000", "O -0.876 0.944 -1.370", "O 1.575 -0.530 -0.962", "O 0.951 1.282 1.074", "O -1.384 -0.702 1.230", "O -0.855 -1.698 -0.932", "O 1.094 -1.312 1.320", "O -1.603 1.874 1.565", "O 1.656 2.115 -1.601", "Zr 2.194 0.262 2.500", "Zr 2.434 -2.324 0.136", "Hf -0.290 -2.205 2.534", "Zr -2.627 -2.295 0.075", "Zr 2.397 0.352 -2.591", "O -3.450 -0.529 -0.953", "O 0.503 -0.429 3.559", "Hf -0.116 -2.577 -2.572", "Zr -2.643 0.343 -2.561", "Hf -0.108 2.685 -2.545", "Zr -2.755 0.248 2.507", "O -0.898 3.560 -0.930", "Zr 2.436 2.956 0.075", "O 1.615 -3.185 -1.529", "O 3.593 -0.737 1.297"]}, "run_times": ["r²SCAN+rVV10 relaxation of the unit cell in our DFT code, with starts or steps proposed by the learned potential PET-MAD, and its Berry phases (12 atoms): 55 s on 8 vCPUs (AMD EPYC).", "r²SCAN+rVV10 relaxations and elastic bands of a clean wall in our DFT code, with starts or steps proposed by the learned potential PET-MAD (108 atoms): 3,581 s on 8 vCPUs (AMD EPYC).", "r²SCAN+rVV10 single points in our DFT code, with a search for lower electronic states (108 atoms): 784 s on 8 vCPUs (AMD EPYC).", "r²SCAN+rVV10 relaxations and elastic bands of the clean wall in the defect's cell, in our DFT code, with starts or steps proposed by the learned potential PET-MAD (216 atoms): 1,965 s on 32 vCPUs (AMD EPYC).", "r²SCAN+rVV10 relaxations of the defect with the wall at one place, in our DFT code, with starts or steps proposed by the learned potential PET-MAD, 6 runs (216 atoms): 290 to 800 s each on 16 vCPUs (AMD EPYC, Intel Xeon).", "r²SCAN+rVV10 relaxations in our DFT code, where the defect's forms at the wall's places differed, from each other's (216 atoms): 1,606 s on 16 vCPUs (AMD EPYC).", "a search by the learned potential PET-MAD for forms of the defect with one anion moved far, and r²SCAN+rVV10 relaxations in our DFT code of any low ones, 6 runs: 111 to 180 s each on 16 vCPUs (AMD EPYC, Intel Xeon).", "r²SCAN+rVV10 elastic bands of one step of the wall, in our DFT code, with starts or steps proposed by the learned potential PET-MAD, 3 runs (216 atoms): 1,778 to 2,342 s each on 16 vCPUs (AMD EPYC, Intel Xeon).", "r²SCAN+rVV10 single points in our DFT code, with a search for lower electronic states, 2 runs (216 atoms): 1,004 to 2,151 s each on 16 vCPUs (AMD EPYC).", "r²SCAN relaxation of the unit cell in our DFT code, with starts or steps proposed by the learned potential PET-MAD, and its Berry phases (12 atoms): 61 s on 8 vCPUs (AMD EPYC).", "r²SCAN single points in our DFT code, with a search for lower electronic states, 2 runs (216 atoms): 987 to 3,355 s each on 16 vCPUs (AMD EPYC, Intel Xeon).", "PBEsol relaxation of the unit cell in our DFT code, with starts or steps proposed by the learned potential PET-MAD, and its Berry phases (12 atoms): 62 s on 8 vCPUs (AMD EPYC).", "PBEsol single points in our DFT code, with a search for lower electronic states, 2 runs (216 atoms): 329 to 700 s each on 16 vCPUs (AMD EPYC, Intel Xeon).", "LDA relaxation of the unit cell in our DFT code, with starts or steps proposed by the learned potential PET-MAD, and its Berry phases (12 atoms): 55 s on 8 vCPUs (AMD EPYC).", "LDA single points in our DFT code, with a search for lower electronic states, 2 runs (216 atoms): 239 to 598 s each on 16 vCPUs (AMD EPYC, Intel Xeon).", "HSE06 relaxation of the unit cell in our DFT code, with starts or steps proposed by the learned potential PET-MAD (12 atoms): 60 s on 8 vCPUs (AMD EPYC).", "HSE06 single points in our DFT code, with a search for lower electronic states (216 atoms): 147 s on one H200.", "HSE06 single points in our DFT code, with a search for lower electronic states (216 atoms): 10,328 s on 32 vCPUs (Intel Xeon)."]}